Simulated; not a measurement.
{"formula": "Li2TlNp3Se6", "space_group": "C2/m", "property": "Mössbauer parameters", "of": {"nucleus": "237Np"}, "method": {"name": "r²SCAN+rVV10", "program": "dft", "known_error": "In our tests its isomer shifts missed 6 measured ones by 6 mm/s on average, of a range of 92."}, "notes": ["The parameters are for atoms at rest. They are calculated with harder PAW data than usual. Velocities are for the γ ray of 59.54 keV. The coupling is eQVzz, for the ground level's tabulated quadrupole moment Q of +3886 mb (Stone, IAEA, INDC(NDS)-0833, 2021). A site's number counts its element's sites in the structure's order.", "The isomer shift is against NpAl₂, from the density at the nucleus by a straight line that is fitted to the measured shifts of 6 sites. So few sites, of which only one is in a metal, make the known error itself unsure. The one of Np(VI) was missed by 16 mm/s when it was left out of the fit. We haven't compared this nucleus's calculated couplings with measured ones.", "Spin–orbit coupling is left out, which can move the gradients at and beside Tl and Np. In our tests it moved some heavy elements' by next to nothing, and Bi's in Bi₂Se₃ by over half.", "The gradients are those of the magnetic state, whose order, uneven filling of the orbitals or slight distortion can give a site a gradient or an asymmetry that the structure's symmetry forbids.", "The remaining notes are on the crystal's structure and ground state.", "A partly filled 5f shell has several states in r²SCAN, and a calculation can end in one that is up to 0.1 eV per atom above the lowest, with another gap and another ranking of the magnetic orders.", "The ground state's moments on neptunium are the spins alone, without the orbital moments that spin–orbit coupling brings. The real moments on neptunium, and their order, may be quite different, or they may vanish.", "r²SCAN puts the filled 5f levels of neptunium too high and the empty ones too low, so the real gap may be much wider than r²SCAN's.", "The ground state's band edges weren't searched for again with spin–orbit coupling, so its gap with that may be too wide. The ground state's two gaps alone don't show whether spin–orbit coupling has inverted the bands.", "With spin–orbit coupling a gap in r²SCAN+rVV10 is usually too narrow, unless the bands are inverted, so it needn't be nearer the real one than the gap without.", "r²SCAN+rVV10 can choose the wrong magnetic order, or give one to a crystal that really has none."], "structure": {"cell": {"a": 18.665, "b": 4.225, "c": 8.453, "beta": 103.38}, "sites": [["Li", "4i", 0.3192, 0, 0.6478], ["Tl", "2a", 0, 0, 0], ["Np", "2c", 0, 0, 0.5], ["Np", "4i", 0.3326, 0, 0.1695], ["Se", "4i", 0.166, 0, 0.5805], ["Se", "4i", 0.1734, 0, 0.0815], ["Se", "4i", 0.4936, 0, 0.2679]], "relaxed_in": "r²SCAN+rVV10", "starting_structure": "a calculated one from the Alexandria database"}, "values": {"sites": {"Np1": {"isomer_shift_mm_per_s": 22, "quadrupole_coupling_mm_per_s": null}, "Np2": {"isomer_shift_mm_per_s": 24, "quadrupole_coupling_mm_per_s": null}}, "mean_isomer_shift_mm_per_s": 23}, "ground_state": {"method": "r²SCAN+rVV10", "program": "dft", "energy_above_hull_meV_per_atom": 55, "magnetic_order": "antiferromagnetic"}, "notes_on_the_results": {"notes": ["At Np1 the calculation gives a quadrupole coupling eQVzz of +31.41 mm/s, from Vzz = +16.1 along a and η = 0.29, with Vzz in 10²¹ V/m².", "At Np2 the calculation gives a quadrupole coupling eQVzz of −21.89 mm/s, from Vzz = −11.2 at 23° to its shortest bond (to Se) and η = 0.27, with Vzz in 10²¹ V/m².", "No quadrupole coupling is given as a value, since the f shell may be partly filled, and this calculation can't be relied on for which of its orbitals are filled.", "No hyperfine field is given, since at Np it usually comes mostly from the 5f electrons' orbital moment, which needs spin–orbit coupling."]}, "run_times": {"this_property": ["r²SCAN+rVV10 single point with electric field gradients (24 atoms, 81 k-points, spin-polarised, 800 eV cutoff): 22 min on 32 vCPUs (Intel Xeon)."]}}